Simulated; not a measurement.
{"formula": "CaPdAu6", "space_group": "P4/mmm", "property": "Bader charges", "method": {"name": "r²SCAN, with Bader's analysis of the density", "program": "our DFT code", "known_error": "In our tests on over 100 crystals, our DFT code's and VASP's mean charges of an element differed by 0.01 e in the median, and by about 0.3 e at most, in perchlorates, where our DFT code's match a calculation with all the electrons."}, "notes": ["A Bader charge is not an oxidation state: in a salt it's usually smaller, and in an alloy it also counts how the atoms share the space.", "Our own script averages the atoms' charges, and gives any maximum of the density on a bond between two like atoms of a non-metal or metalloid to those atoms.", "Electrons between the atoms, as in an electride, count as an atom's unless the density has a maximum there.", "The values leave out spin–orbit coupling."], "values": {"mean_charges_e": {"Ca": 1.41, "Pd": 0.04, "Au": -0.24}, "mean_basin_volumes_Å3": {"Ca": 11.3, "Pd": 16.0, "Au": 19.6}}, "structure": {"cell": {"a": 5.875, "c": 4.196}, "sites": [["Ca", "1a", 0, 0, 0], ["Pd", "1c", 0.5, 0.5, 0], ["Au", "2f", 0, 0.5, 0], ["Au", "4k", 0.2574, 0.2574, 0.5]], "relaxed_in": "r²SCAN", "starting_structure": "a calculated one from the Alexandria database"}, "ground_state": {"method": "r²SCAN", "program": "our DFT code", "energy_above_hull_meV_per_atom": 79, "magnetic_order": "none"}, "run_times": {"this_property": ["Our DFT code, r²SCAN single point with Bader charges (8 atoms, 588 k-points): 33 s on 4 vCPUs (Intel Xeon)."]}}